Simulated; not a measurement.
{"film": "amorphous In–Ga oxide (In:Ga = 2:1)", "defect": "one added H", "method": "Plane-wave PAW DFT in VASP 6.6.1, with the potentials In_d, Ga_d_GW, Zn, O and H, at 450 eV, in a periodic amorphous cell of about 72 metal atoms, made self-consistent at the one k-point (¼, ¼, ¼). Each run begins with a rough one in PBEsol, which in a charged cell gives a BRMIX warning, as it starts from neutral atoms. Every run is a single point at a structure that r²SCAN relaxed in our DFT code, in a cell that a learned potential had quenched. A defect's structure is a minimum from a search about one site. It needn't be the lowest there, nor its charge the stable one. The cell has one defect for about 100 O, and a uniform background cancels any charge. Its O are matched to the perfect film's by the least movement, which also names any vacant site, and a distance from the defect is from the nearest of that site and its H. r²SCAN and LAK are meta-GGAs, and HSE06 is a screened hybrid. A shift is a core electron's binding energy, as XPS sees it, less its element's mean in the perfect cell. An initial-state shift has no hole, and is that of the depth of r²SCAN's 1s level, for the metals too. A shift with the hole comes from the cost in total energy of taking an electron from one atom's O 1s, In 3d, Ga 2p or Zn 2p shell and out of the cell, while the valence electrons relax, without spin, and the atoms and the other core electrons are held. That cost less the 1s level's depth is set against its mean over eight O, or two atoms of that metal, drawn at random from the perfect cell, and the difference is added to the initial-state shift. A defect's cell is aligned with the perfect one on the levels of the half of the atoms that lie furthest from the defect. The atoms described are any hydroxyl's O, the nearest metal to any H on metal and, where electrons are trapped, the nearby metal or pair of metals whose spheres gain most s electrons in r²SCAN. Beside an H, those must also match the metals that hold the electrons in our DFT code. If that leaves no O or no metal, the most changed one is added, which is that within 4 Å whose 1s level the defect moves most, up or down. In, Ga and Zn count as bonded to O within 2.65, 2.35 and 2.5 Å, and to H within 2.45, 2.2 and 2.25, and H to O within 1.3.", "film's_making": "The film is modelled by 8 cubic, periodic and stoichiometric cells of 180 atoms, with no surface and no hydrogen of their own. A learned potential cooled each from a melt, at 10 K/ps from 1,900 to 700 K, at no pressure. r²SCAN relaxed the cells to zero pressure, though a cube keeps a shear stress of about 1 GPa, and aged them: it put a vacancy (neutral, and +2) or a proton at each O, or a hydride beside each metal atom, relaxed, undid that and relaxed again, and kept any form that was over 0.04 eV lower with no O–O or metal–metal bond. A wider search can still find lower ones. A sputtered or ALD film isn't made so, and its structure may differ.", "known_errors": "An initial-state shift can have the wrong sign beside a defect: in our first 450 or so defects, r²SCAN's hole added 0.4 to 1.0 eV at a hydroxyl, and took 0.3 to 1.0 eV from a metal with trapped electrons, 0.2 ± 0.1 from a hydride's metal and 0.1 ± 0.2 from an O beside a vacancy. Beside a charged defect that was alone, with no free carriers, the shifts would be roughly 0.2 eV higher for each positive charge and lower for each negative one, which can be 100% of them, and that isn't added. The few drawn atoms leave the zero of the shifts with a hole unsure by about 0.04 eV, or 8% of a shift of 0.5 eV. In five defects' cells, a cutoff of 600 eV or four k-points moved r²SCAN's shifts by at most 0.01 eV, or 2% of their mean size. Between gases, such shifts were within about 5% of those of PySCF with all electrons, though each metal had only two or three gases. No larger cell was tried, and no second code has repeated a film.", "lab_check": "Against hydroxyls' measured O 1s shifts in eight crystalline hydroxides and oxyhydroxides, r²SCAN's were 14% (0.16 eV) off on average, mostly too small, which passes our bar of 25%. LAK's and HSE06's were 12% off. In amorphous InGaZnO₄, ZnGa₂O₄ and ZnAl₂O₄, seven separations of O 1s from a metal's line, less the same in that metal's own oxide, were 92% (0.23 eV) off in r²SCAN, which misses that bar, though the sources themselves scatter by 0.1 to 0.3 eV. The shifts of metal–metal bonds in GaSe and InSe had the right sign and were 33% too small, but are too few for a test. No shift at a vacancy or a hydride was checked.", "series": "XPS shifts: added H atoms in amorphous In–Ga oxide (In:Ga = 2:1)", "cell": {"name": "cell 8, site 146", "atoms_with_no_defect": "In48 Ga24 O108", "side_Å": 13.11, "film's_density_g/cm³": 6.44}, "charge": "−1", "hydrogen_is": "a hydroxyl", "atoms_within_4_Å_of_the_defect_or_described_below,_by_their_numbers_in_this_cell,_xyz_in_Å": "H 180: 0.00 0.00 0.00; O 126: 0.53 -0.76 0.31; O 164: -0.32 0.85 -1.46; Ga 54: -0.09 2.24 -0.30; In 41: -1.00 -2.17 0.12; O 170: 0.93 1.92 1.25; In 36: 1.33 -0.48 -2.07; In 37: 1.42 -0.01 2.35; In 45: -1.99 0.86 1.80; O 97: 2.87 0.62 -1.12; O 141: -2.92 -0.45 -1.25; O 84: -1.16 -2.54 -1.89; In 33: -1.84 0.66 -2.89; O 85: -2.39 -1.99 1.65; O 146: 2.59 -1.67 1.73; O 149: 2.58 -2.12 -1.27; O 157: -1.59 3.21 0.14; O 133: 1.23 3.25 -1.13; O 173: 0.43 -3.66 0.38; In 28: 2.81 2.44 0.41; O 159: 0.29 -1.81 3.33; O 152: -0.03 -0.39 -3.84; O 118: 3.49 0.71 1.54; In 30: 3.77 -0.93 0.10", "about_this_form": ["In r²SCAN this form's highest filled level lies over the conduction edge or within 0.3 eV of it, so in a larger cell the band may take its electrons.", "Its H is bonded as at charge +1, and metals nearby trap the two further electrons. Except in Ga-rich films with no In, such forms nearly always lie over their site's form at +1 in HSE06, even with the Fermi level at the conduction edge."], "atoms": [{"line": "O 1s of atom 126", "is": "a hydroxyl's O", "neighbours_(and_how_many_O_each_metal_has)": "In at 2.09 Å (4 O), In at 2.35 Å (7 O), In at 2.53 Å (6 O); H at 0.974 Å", "from_the_defect_Å": 0.97, "in_the_perfect_film": "In at 2.01 Å (5 O), Ga at 2.07 Å (5 O), In at 2.18 Å (6 O), In at 2.26 Å (7 O)", "moved_from_there_Å": 1.66, "initial-state_shift_in_r²SCAN_eV": 0.58, "of_which_the_change_from_the_perfect_film_eV": 0.19, "shift_with_the_hole_eV": {"r²SCAN": 0.87, "LAK": 0.95, "HSE06": 0.82}}, {"line": "In 3d of atom 45", "is": "a metal with a share of the trapped electrons", "neighbours": "O at 2.18, 2.24 and 2.31 Å; nearest metal Ga at 3.09 Å", "from_the_defect_Å": 2.82, "in_the_perfect_film": "O at 2.01, 2.09, 2.10, 2.17 and 2.63 Å; nearest metal Ga at 3.07 Å", "moved_from_there_Å": 0.33, "s_electrons_gained_in_r²SCAN": 0.27, "initial-state_shift_in_r²SCAN_eV": 0.2, "of_which_the_change_from_the_perfect_film_eV": -0.39, "shift_with_the_hole_eV": {"r²SCAN": -0.71, "LAK": -0.72, "HSE06": -0.84}}], "other_atoms_within_4_Å": {"columns": "the atom (and its neighbours), its distance from the defect in Å, its initial-state shift in r²SCAN, and the change in that from the perfect film, in eV", "rows": ["O 164 (In2Ga, was In3Ga) 1.72 0.06 -0.18", "Ga 54 (4 O, was 5 O) 2.26 0.20 -0.05", "In 41 (4 O, was 6 O) 2.39 0.35 -0.27", "O 170 (In2Ga, was In3Ga) 2.47 0.10 0.07", "In 36 (6 O) 2.51 0.54 0.26", "In 37 (7 O) 2.75 0.55 0.33", "O 97 (In4) 3.15 -0.22 -0.12", "O 141 (In2Ga) 3.21 -0.17 0.02", "O 84 (In3) 3.38 -0.13 0.29", "In 33 (6 O) 3.49 0.06 -0.19", "O 85 (In2Ga, was In3Ga) 3.52 0.35 0.05", "O 146 (In4) 3.54 -0.72 -0.34", "O 149 (In3Ga) 3.58 -0.12 -0.08", "O 157 (Ga3) 3.58 0.67 0.00", "O 133 (InGa3) 3.66 0.39 0.28", "O 173 (In4) 3.71 -0.02 0.25", "In 28 (7 O) 3.75 -0.05 0.10", "O 159 (In4) 3.80 0.27 0.14", "O 152 (In4) 3.86 0.10 -0.03", "O 118 (In3Ga) 3.88 -0.11 0.03", "In 30 (6 O) 3.88 -0.29 0.22"]}, "initial-state_shifts_in_r²SCAN_of_the_cell's_107_O_other_than_a_hydroxyl's": {"mean_change_from_the_perfect_film_of_the_14_within_4_Å_eV": 0.03, "greatest_eV": {"here": 0.79, "at_the_same_sites_in_the_perfect_film": 0.8}, "number_over_+0.8_eV": {"here": 0, "at_the_same_sites_in_the_perfect_film": 1}}, "rough_addition_to_the_shifts_beside_the_defect_if_it_were_alone,_with_no_background_or_free_carriers,_as_a_point_charge_in_the_film's_calculated_static_permittivity_eV": -0.17, "mean_seconds_for_one_hole_on_16_vCPUs,_with_the_last_two_starting_from_r²SCAN's_orbitals": {"the start in PBEsol": 236, "r²SCAN": 363, "LAK": 478, "HSE06": 2447}, "run_times": ["r²SCAN ground state, with core levels and field gradients, in VASP, 2 runs (180 to 181 atoms): 670 to 891 s each on 16 vCPUs (AMD EPYC, Intel Xeon).", "single points with a core hole in r²SCAN, then LAK, then HSE06, in VASP, 2 runs (181 atoms): 3,057 to 3,995 s each on 16 vCPUs (Intel Xeon).", "LAK ground state, with core levels and field gradients, in VASP (181 atoms): 1,026 s on 16 vCPUs (AMD EPYC).", "HSE06 ground state, with core levels and field gradients, in VASP (181 atoms): 2,363 s on 16 vCPUs (Intel Xeon)."]}